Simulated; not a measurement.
{"fragment": "RuI2", "formula": "RuI2", "face": "CsCl-type RuSi(110)", "about": "Part of a network of reactions for the thermal atomic layer deposition of RuSi on itself. The slab was cut from the crystal at rev-vdW-DF2's lattice (a = 2.931 Å), and is 6.3 Å thick, with its lowest 50% of atoms held and Ru and Si outermost. In rev-vdW-DF2 it had the lowest surface energy of 8 endings of 5 low-index faces that aren't polar, each in its smallest cell, at chemical potentials midway between those of the film's equilibria with its two neighbouring solids. In rev-vdW-DF2's tests of this slab with Cl, CO and an adatom, a finer k-mesh than the energies' moved an energy of adsorption by up to 0.03 eV (1.5%), a wider cell (where the site was the same) by 0.02 eV (1.1%), and more held layers by 0.04 eV (2.2%), where the percentages are of those energies' mean size. The film is taken to be this form of the crystal, though it may grow in another, or be amorphous.", "method": "Plane-wave PAW DFT. rev-vdW-DF2 made the structures and vibrations, from starts that learned potentials proposed, and r²SCAN+rVV10, optB88-vdW and RPBE are single points on those structures. optB88-vdW is close kin to rev-vdW-DF2, so their agreement shows little, and RPBE has no dispersion, so it binds large fragments too weakly. A star marks what is adsorbed. Each fragment is alone in its cell on a clean face, where a film that grows is crowded and rough. Energies are electronic, with no zero-point energy unless they say so. The slab is Ru32Si32, with its lowest 32 atoms held, in a cell of 0.97 nm² by 22.5 Å, with a dipole correction. Its k-mesh is 2×2 shifted for structures and 3×3 for energies, which are extrapolated from a Gaussian smearing of 0.2 eV. Each energy had a search for lower electronic states. rev-vdW-DF2's also tested for a magnet, and the other methods have spin only where it found one. Free molecules and solids were relaxed in rev-vdW-DF2 too, in cells and meshes of their own, and each method has one cutoff for them and the slab. Atoms count as bonded within 1.22 times the sum of their covalent radii plus 0.1 Å, and hollows of different stacking aren't told apart. Wavenumbers are with the slab held still, so by the reduced mass the stretch of a bond to one of its atoms is too low, by up to about half where that atom is much the lighter.", "search": "The learned potential PET-MAD relaxed 112 starts, which were made by docking it at random sites. It then tried 64 changes to the lowest. Another learned potential relaxed 144 more starts. DFT relaxed 3 of the proposed structures.", "known_errors": ["Against 9 binding energies of H, O and small molecules on Ru, Rh and Ir, derived from measurements, the mean absolute error was 0.33 eV (29% of the mean size) in rev-vdW-DF2, 0.49 (43%) in r²SCAN+rVV10, 0.33 (29%) in optB88-vdW and 0.29 (25%) in RPBE. In rev-vdW-DF2, all of them were too strong. RPBE's error is mostly that of NH₃ and two alkanes, which it binds too weakly or not at all. In rev-vdW-DF2, 7 differences between them of over 0.2 eV (0.61 on average) were 25% off, and 100% had the right sign. So rev-vdW-DF2 missed our pass mark (0.2 eV and 25%, with differences under 50% off and 85% right in sign). Trends between faces are barely tested. No measured case had a halogen, a precursor or a large ligand, or was on Mo or a compound.", "In all 26 whole reactions that were checked against tabulated enthalpies (of metal halides, carbonyls and RuO₄), all four methods put the way from the gaseous precursor to the film too far uphill, by a mean 1.6 to 1.9 eV a molecule (47% to 57% of the mean size). Their spread doesn't show this error, and how it's shared among the steps is unknown.", "A random 75 early fragments were searched again, about three times as hard and from another seed. In rev-vdW-DF2 that found a state over 0.1 eV lower (3% of a mean formation energy) in 6 of them, by at most 0.8 eV. The larger ones among them had had about 50 to 65 starts on PET-MAD, where later ones have 112."], "first_starts_that_became_something_else_on_PET-MAD": {"RuI* + I*": 2}, "formation_energy_eV": {"reaction": "Ru(solid) + 2 HI(g) → RuI2* + H2(g)", "rev-vdW-DF2": -2.19, "r²SCAN+rVV10": -2.5, "optB88-vdW": -2.28, "RPBE": -1.34, "range": "1.16 eV, 56% of their mean size (0.31 eV without RPBE)", "signs": "agree"}, "in_rev-vdW-DF2": {"bonded": "Ru to 2 Ru and 2 Si; I to 1 Ru (×2)", "bonds_to_the_slab_Å": {"Ru1–Si(s)": [2.29, 2.29], "Ru1–Ru(s)": [2.84, 2.84], "I2–Ru(s)": [2.77], "I3–Ru(s)": [2.77]}, "own_bonds_Å": {"Ru1–I2": 2.6, "Ru1–I3": 2.6}, "bader_charge_e": -0.87, "bader_charges_e": {"Ru1": -0.5, "I2": -0.19, "I3": -0.19}, "work_function_eV": {"clean": 5.14, "with_it": 5.01}, "d_band_centre_of_the_bonded_atoms_when_clean_eV": -1.33, "largest_move_of_a_slab_atom_Å": 0.15, "wavenumbers_cm-1": "25 29 56 88 101 130 131 207 239", "poses_and_their_eV_above_it_on_the_structures_mesh": [["Ru to 2 Ru and 2 Si; I to 1 Ru (×2)", 0.0], ["Ru to 2 Ru and 2 Si; I to 2 Ru (×2)", 0.05], ["Ru to 2 Ru and 2 Si; I to 1 Ru; I to 2 Ru", 0.06]], "structure_Å": "Ru1 0.00 0.00 1.71; I2 1.97 -1.39 2.68; I3 -1.97 1.40 2.68; Si(s) 0.88 1.25 0.01; Si(s) -0.88 -1.24 0.01; Ru(s) 1.80 -1.27 -0.08; Ru(s) -1.80 1.27 -0.08"}, "run_times": ["a search for a fragment's poses with the learned potential PET-MAD (67 atoms): 191 s on 16 vCPUs (AMD EPYC).", "relaxations with a learned potential, and not DFT (67 atoms): 15 s on one shared H100.", "rev-vdW-DF2 relaxation of a slab, 4 runs (64 to 67 atoms): 22 to 73 s each on 16 vCPUs (AMD EPYC).", "rev-vdW-DF2 single point on a slab, with a search for lower electronic states, 4 runs (64 to 67 atoms): 13 to 212 s each on 16 vCPUs (AMD EPYC).", "r²SCAN+rVV10 single point on a slab, with a search for lower electronic states, 2 runs (64 to 67 atoms): 55 to 57 s each on 16 vCPUs (AMD EPYC).", "optB88-vdW single point on a slab, with a search for lower electronic states, 2 runs (64 to 67 atoms): 25 to 30 s each on 16 vCPUs (AMD EPYC).", "RPBE single point on a slab, with a search for lower electronic states, 2 runs (64 to 67 atoms): 15 to 20 s each on 16 vCPUs (AMD EPYC).", "rev-vdW-DF2 force constants of an adsorbate by finite differences in the DFT code (67 atoms): 147 s on 16 vCPUs (AMD EPYC)."]}